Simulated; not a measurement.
{"formula": "La2CrB10", "space_group": "Pbam", "property": "magnetic ground state among collinear orders", "method": {"name": "r²SCAN", "program": "dft", "known_error": "On metals of V to Ni other than oxides and halides in our tests, it told rightly whether a magnet has a net moment or is an antiferromagnet in 82 of 96, made strong magnets' net moments 14% too large on average, and gave moments to 13 of 22 that have no magnetic order. Its competing phases and elements may have used any of our builds. Put on one zero, their energies agreed within 0.13 meV per atom in nine of ten, but about one magnetic run in fifty ended in another state."}, "notes": ["The moments are spins alone, and a site's is that within a sphere whose radius is about 0.4 of its atom's shortest bond.", "r²SCAN puts the magnetic metals Cr, Fe and Co too low in energy beside many of their compounds, so one that has been made can seem unstable, most of all where that element is among its competing phases.", "Plain r²SCAN's moments in the antiferromagnetic metals that we tested were about right where the measured ones are large, but 1 to 2 μB too high where those are about 2 μB or less. Plain r²SCAN also gives moments, small or large, to many metals that have no magnetic order."], "caution": "Some of these results are doubtful; see the notes after them.", "structure": {"cell": {"a": 5.784, "b": 11.512, "c": 4.234}, "sites": [["La", "4g", 0.2033, 0.3633, 0], ["Cr", "2b", 0, 0, 0.5], ["B", "4h", 0.0532, 0.191, 0.5], ["B", "4h", 0.1223, 0.5424, 0.5], ["B", "4h", 0.1415, 0.6969, 0.5], ["B", "8i", 0.2169, 0.1171, 0.2016]], "relaxed_in": "r²SCAN", "starting_structure": "a calculated one from the Alexandria database"}, "values": {"magnetic_order": "antiferromagnetic", "kind_of_order_is_decided_in_this_method": true, "net_moment_μB_per_formula_unit": 0.0, "site_moments_μB": {"Cr": [2.35, -2.35]}, "list_of_orders": [{"order": "the ground state's order (spins opposed in none of the Cr–Cr pairs at 4.24 Å, all at 5.78 Å and half at 6.44 Å)", "energy_meV_per_magnetic_atom": -19.7}, {"order": "spins opposed in none of the Cr–Cr pairs at 4.24 Å, none at 5.78 Å and all at 6.44 Å", "energy_meV_per_magnetic_atom": -3.4}, {"order": "parallel spins", "energy_meV_per_magnetic_atom": 0}, {"order": "spins opposed in none of the Cr–Cr pairs at 4.24 Å, none at 5.78 Å and half at 6.44 Å", "energy_meV_per_magnetic_atom": 3.0}, {"order": "spins opposed in all of the Cr–Cr pairs at 4.24 Å, none at 5.78 Å and none at 6.44 Å", "energy_meV_per_magnetic_atom": 15.1}]}, "ground_state": {"method": "r²SCAN", "program": "dft", "energy_above_hull_meV_per_atom": 35}, "notes_on_the_results": {"notes": ["By their coarse meshes of k-points, the list's energies can be several meV off.", "Spins are parallel out to 4.23 Å, and opposed in all of the Cr–Cr pairs at 5.78 Å and in half at 6.44 Å. The spins form (100) layers 2.9 Å apart, two up and two down.", "This is the lowest state found from nine collinear starts. The list's distances and energies, per Cr, are from rougher runs with fewer k-points, on the structure relaxed from parallel spins. With the two compared states relaxed and with the full k-points, this state lies 20 meV per Cr below parallel spins. The list leaves out further states, from +23 up."]}}